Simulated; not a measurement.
{"formula": "Ti4CoNiP2", "space_group": "Pm", "property": "relaxed structure and formation energy", "method": {"name": "r²SCAN", "program": "dft", "known_error": "On compounds other than oxides and halides in our tests, it missed measured formation enthalpies by 0.06 eV per atom and volumes by 1.6% on average. Its competing phases and elements may have used any of our builds. Put on one zero, their energies agreed within 0.13 meV per atom in nine of ten, but about one magnetic run in fifty ended in another state."}, "notes": ["A learned potential took the relaxation's first steps, and DFT finished it. No distortion of lower symmetry was looked for, except any that an order of spins or orbitals brings, so the crystal may be unstable against one.", "The hull is built from a list of measured and predicted phases of these elements, in the same method. Most of those were relaxed by a learned potential and then loosely by DFT, which in a few left the potential's cell as it was.", "In our tests the cohesive energies of 22 transition metals missed by 0.4 eV per atom on average, and a compound carries its elements' errors in proportion.", "The states at the Fermi level are averaged over about 0.1 eV.", "A label such as Ti1 counts that element's sites, in the structure's order.", "Our list of phases has no other structure of this formula, so none was compared.", "r²SCAN puts the magnetic metals Cr, Fe and Co too low in energy beside many of their compounds, so one that has been made can seem unstable, most of all where that element is among its competing phases. In our tests, the formation energies of CoSb, Co₂P, Zr₂Co, HfCo₂, FeGe, FeSi and Cr₃Si lay about 0.1 to 0.2 eV per atom above measured ones, but those of Pt's alloys with Cr or Fe (CrPt₃, FePt, FePt₃ and Fe₃Pt) lay about as far below."], "structure": {"cell": {"a": 4.885, "b": 3.462, "c": 6.945, "beta": 109.65}, "sites": [["Ti", "1a", 0, 0, 0], ["Ti", "1a", 0.4865, 0, 0.5006], ["Ti", "1b", 0.0653, 0.5, 0.6537], ["Ti", "1b", 0.5496, 0.5, 0.1379], ["Co", "1a", 0.4108, 0, 0.8738], ["Ni", "1b", 0.1365, 0.5, 0.2819], ["P", "1a", 0.9105, 0, 0.3656], ["P", "1b", 0.6387, 0.5, 0.7833]], "relaxed_in": "r²SCAN", "before_relaxation": {"source": "a calculated one from the Open Quantum Materials Database", "space_group": "Pm", "cell": {"a": 4.897, "b": 3.491, "c": 6.925, "beta": 110.14}, "sites": [["Ti", "1a", 0, 0, 0], ["Ti", "1a", 0.4889, 0, 0.502], ["Ti", "1b", 0.064, 0.5, 0.6556], ["Ti", "1b", 0.5492, 0.5, 0.1402], ["Co", "1a", 0.4126, 0, 0.8771], ["Ni", "1b", 0.1364, 0.5, 0.2822], ["P", "1a", 0.9103, 0, 0.3675], ["P", "1b", 0.6395, 0.5, 0.7839]]}}, "values": {"formation_energy_eV_per_atom": -0.905, "energy_above_hull_meV_per_atom": 73, "cohesive_energy_eV_per_atom": 5.27, "band_gap_eV": 0.0, "states_at_fermi_level_per_eV_per_atom": 0.61, "unenhanced_sommerfeld_coefficient_mJ_per_K2_per_mol_of_atoms": 1.44, "density_g_per_cm3": 5.57, "volume_Å3_per_atom": 13.83, "magnetic_order": "none", "dimensions_of_bonding": 3, "is_polar": true, "nearest_neighbours_Å": {"Ni–P": 2.23, "Co–P": 2.26, "Ti–Co": 2.45, "Ti–P": 2.53}, "neighbours": {"Ti1": "2 Co at 2.45 and 2.71 Å, 2 Ni at 2.53 Å, 3 P (2 at 2.57 and 1 at 2.72 Å) and 6 Ti (4 at 3.07 and 2 at 3.19 Å)", "Ti2": "4 P (2 at 2.53, 1 at 2.55 and 1 at 2.65 Å), 2 Ni at 2.55 Å, 1 Co at 2.74 Å and 6 Ti (2 at 3.14, 2 at 3.16 and 2 at 3.18 Å)", "Ti3": "4 P (1 at 2.53, 2 at 2.56 and 1 at 2.64 Å), 2 Co at 2.54 Å, 1 Ni at 2.72 Å and 6 Ti (2 at 3.07, 2 at 3.14 and 2 at 3.18 Å)", "Ti4": "2 Co at 2.45 Å, 2 Ni at 2.54 and 2.70 Å, 3 P (2 at 2.59 and 1 at 2.64 Å) and 6 Ti (2 at 3.07, 2 at 3.16 and 2 at 3.19 Å)", "Co": "2 P at 2.26 Å and 7 Ti at 2.45 to 2.74 Å", "Ni": "2 P at 2.23 Å (102° apart) and 7 Ti at 2.53 to 2.72 Å", "P1": "2 Ni at 2.23 Å (102° apart) and 7 Ti at 2.55 to 2.72 Å", "P2": "2 Co at 2.26 Å (100° apart) and 7 Ti (3 at 2.53, 2 at 2.57 and 2 at 2.64 Å)"}, "shortest_distances_of_other_pairs_Å": {"Co–Co": 3.46, "Ni–Ni": 3.46, "Co–Ni": 3.92}, "lowest_mixture_of_other_formulas": [{"formula": "Ti2P", "space_group": "Pnma", "share_of_atoms": 0.5, "formation_energy_eV_per_atom": -1.165, "structure_is_from": "OQMD"}, {"formula": "TiCoP", "space_group": "Pnma", "share_of_atoms": 0.25, "formation_energy_eV_per_atom": -1.132, "structure_is_from": "the Materials Project"}, {"formula": "TiNi3", "space_group": "P6_3/mmc", "share_of_atoms": 0.167, "formation_energy_eV_per_atom": -0.465, "structure_is_from": "the Materials Project"}, {"formula": "TiCo", "space_group": "Pm-3m", "share_of_atoms": 0.083, "formation_energy_eV_per_atom": -0.408, "structure_is_from": "the Materials Project"}], "energy_above_that_mixture_meV_per_atom": 73}, "notes_on_the_results": {"notes": ["Through their 3 P, Ti1 and Ti4 each share edges with 3 Ti, and corners with 12 Ti (Ti–P–Ti 74 to 153°). Through their 4 P, Ti2 and Ti3 each share edges with 5 Ti, and corners with 14 Ti (Ti–P–Ti 74 to 153°). That count leaves out Co and Ni.", "The formation energy is relative to ω-Ti (lower in r²SCAN than its usual form), ferromagnetic fcc Co (lower in r²SCAN than its usual form), ferromagnetic fcc Ni and black P (measured enthalpies usually start from red P or else from white P, which lies higher).", "No lower state came from starting with parallel or opposed spins."]}, "run_times": {"relaxation_and_ground_state": ["The learned potential PET-OMat, first guess at the structure, which DFT may not use (8 atoms): 12 s on 4 vCPUs (Intel Xeon).", "r²SCAN single point, 3 runs (8 atoms): from 23 s (384 k-points, light settings) to 27 s (96 k-points, spin-polarised) on 4 vCPUs (Intel Xeon), summing to 75 s.", "r²SCAN single point, 8 runs: from 12 s (8 atoms, 756 k-points) to 58 s (16 atoms, 192 k-points, spin-polarised, light settings) on 16 vCPUs, summing to 3.7 min.", "r²SCAN relaxation (8 atoms, 336 k-points, 6 steps): 17 s on 16 vCPUs (AMD EPYC).", "r²SCAN single point with band energies (8 atoms, 384 k-points, bands at 530 k-points): 40 s on 16 vCPUs (Intel Xeon).", "Together these used 80 vCPU-minutes."]}}